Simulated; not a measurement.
{"formula": "Sr5P9", "space_group": "Fdd2", "property": "relaxed structure and formation energy", "method": {"name": "r²SCAN", "program": "dft", "known_error": "On compounds other than oxides and halides in our tests, it missed measured formation enthalpies by 0.06 eV per atom and volumes by 1.6% on average. Its competing phases and elements may have used any of our builds. Put on one zero, their energies agreed within 0.13 meV per atom in nine of ten, but about one magnetic run in fifty ended in another state."}, "notes": ["A learned potential took the relaxation's first steps, and DFT finished it. No distortion of lower symmetry was looked for, except any that an order of spins or orbitals brings, so the crystal may be unstable against one.", "The hull is built from a list of measured and predicted phases of these elements, in the same method. Most of those were relaxed by a learned potential and then loosely by DFT, which in a few left the potential's cell as it was.", "The states at the Fermi level are averaged over about 0.1 eV.", "A label such as Sr1 counts that element's sites, in the structure's order.", "The formation energy is relative to fcc Sr (ferromagnetic in r²SCAN, unlike the real metal; the moments lower that metal by about 8 meV per Sr atom) and black P (measured enthalpies usually start from red P or else from white P, which lies higher).", "Our list of phases has no other structure of this formula, so none was compared."], "structure": {"cell": {"a": 15.141, "b": 18.217, "c": 9.983}, "sites": [["Sr", "8a", 0, 0, 0], ["Sr", "16b", 0.0151, 0.1093, 0.3614], ["Sr", "16b", 0.0188, 0.1858, 0.7728], ["P", "8a", 0, 0, 0.5965], ["P", "16b", 0.0364, 0.3263, 0.5944], ["P", "16b", 0.1069, 0.2394, 0.4895], ["P", "16b", 0.1062, 0.1753, 0.056], ["P", "16b", 0.1119, 0.0332, 0.7217]], "relaxed_in": "r²SCAN", "before_relaxation": {"source": "a guess, made by putting other elements into another crystal's structure, and relaxing or resizing it with learned potentials", "space_group": "Fdd2", "cell": {"a": 15.119, "b": 18.296, "c": 10.008}, "sites": [["Sr", "8a", 0, 0, 0], ["Sr", "16b", 0.0158, 0.1091, 0.3571], ["Sr", "16b", 0.0193, 0.1874, 0.7722], ["P", "8a", 0, 0, 0.5882], ["P", "16b", 0.0344, 0.3261, 0.5879], ["P", "16b", 0.1067, 0.2393, 0.488], ["P", "16b", 0.1097, 0.1795, 0.0585], ["P", "16b", 0.1109, 0.0349, 0.7155]]}}, "values": {"formation_energy_eV_per_atom": -0.974, "energy_above_hull_meV_per_atom": 29, "cohesive_energy_eV_per_atom": 3.79, "band_gap_eV": 0.0, "states_at_fermi_level_per_eV_per_atom": 0.24, "unenhanced_sommerfeld_coefficient_mJ_per_K2_per_mol_of_atoms": 0.57, "density_g_per_cm3": 3.46, "volume_Å3_per_atom": 24.59, "magnetic_order": "none", "dimensions_of_bonding": 3, "is_polar": true, "nearest_neighbours_Å": {"P–P": 2.18, "Sr–P": 3.02}, "neighbours": {"Sr1": "10 P at 3.22 to 3.62 Å [1 more P at 4.03 Å]", "Sr2": "8 P at 3.02 to 3.56 Å [1 more P at 4.12 Å]", "Sr3": "12 P (8 at 3.13 to 3.32 and 4 at 3.76 to 3.87 Å) and 1 Sr at 3.87 Å [1 more P at 4.48 Å]", "P1": "2 P at 2.19 Å (110° apart) and 6 Sr (2 at 3.09, 2 at 3.76 and 2 at 3.83 Å)", "P2 and P4": "2 P at 2.18 to 2.19 Å (107 to 113° apart) and 5 Sr at 3.02 to 3.62 Å", "P3": "1 P at 2.18 Å and 6 Sr at 3.03 to 3.28 Å", "P5": "2 P at 2.19 Å (98° apart) and 5 Sr (4 at 3.16 to 3.31 and 1 at 3.87 Å)"}, "lowest_mixture_of_other_formulas": [{"formula": "SrP2", "space_group": "P2_1/c", "share_of_atoms": 0.75, "formation_energy_eV_per_atom": -0.955, "structure_is_from": "the Materials Project"}, {"formula": "Sr3P4", "space_group": "Fdd2", "share_of_atoms": 0.25, "formation_energy_eV_per_atom": -1.147, "structure_is_from": "the Materials Project"}], "energy_above_that_mixture_meV_per_atom": 29}, "notes_on_the_results": {"notes": ["Through its 10 P, Sr1 shares faces with 8 Sr, edges with 4 Sr, and corners with 8 Sr. Through its 8 P, Sr2 shares faces with 8 Sr, edges with 3 Sr, and corners with 5 Sr. Through its 12 P, Sr3 shares faces with 11 Sr, edges with 5 Sr, and corners with 7 Sr.", "No moments survive from a start with parallel spins.", "Its Fermi level lies about 0.5 eV below a gap of about 0.4 eV, with 2 holes between them for every 28 atoms."]}, "run_times": {"relaxation_and_ground_state": ["The learned potential PET-MAD, first guess at the structure, which DFT may not use (28 atoms): 17 s on 4 vCPUs (AMD EPYC).", "r²SCAN single point (28 atoms, 16 k-points, spin-polarised): 40 s on 4 vCPUs (AMD EPYC).", "r²SCAN single point, 3 runs (28 atoms): from 13 s (48 k-points, light settings) to 52 s (189 k-points) on 16 vCPUs (AMD EPYC), summing to 94 s.", "r²SCAN relaxation (28 atoms, 4×4×4 k-mesh, 7 steps): 50 s on 16 vCPUs (AMD EPYC).", "r²SCAN single point with band energies (28 atoms, 72 k-points, bands at 71 k-points): 59 s on 16 vCPUs (AMD EPYC).", "Together these used 58 vCPU-minutes."]}}